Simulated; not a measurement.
{"formula": "Sr2LaBiO6", "space_group": "P2_1/c", "property": "shifts of the vibrations at Γ with pressure", "method": {"name": "harmonic modes at Γ, from force constants by perturbation theory in r²SCAN, in cells with 2% less and more volume, with the shape and atoms relaxed", "program": "The DFT code, with our own scripts for the modes and their slopes", "known_error": "In our tests on 14 insulators without moments, half of 62 measured slopes, all under 10 cm⁻¹ per GPa, were met within 0.4, and nine in ten within 1.1."}, "notes": ["A Grüneisen parameter is −d ln ν/d ln V, and a slope is that times the frequency over the bulk modulus, both at zero pressure and 0 K.", "In our tests, two codes' Grüneisen parameters differed by up to 0.15 for lines above 170 cm⁻¹, and mostly by up to 0.4 for those from 90 to 150, and none under 90 was compared. For a line near 90 cm⁻¹ that pressure softens fast, they were −5.9 and −4.4.", "Polar modes are taken at their transverse frequencies.", "The cell's angles change too, so the axes' changes needn't add up to the volume's.", "The vibrations are calculated without spin–orbit coupling, which can shift them with such heavy atoms.", "The remaining notes are on the crystal's structure and ground state.", "The gap in r²SCAN is typically 20 to 30% too narrow, by our tests."], "caution": "The crystal's structure or ground state is in some doubt; see the notes after the results.", "values": {"highest_mode_slope_cm-1_per_GPa": 6.5, "highest_mode_gruneisen_parameter": 1.22, "least_gruneisen_parameter_of_modes_from_50_cm-1": 0.1, "modes": [{"frequency_cm-1": 70, "symmetry": "Au", "allowed_in": "infrared", "gruneisen_parameter": 0.1, "slope_cm-1_per_GPa": 0.1, "kinetic_energy_and_motion": "Bi 39%, Sr 24%, O 20%"}, {"frequency_cm-1": 95, "symmetry": "Ag", "allowed_in": "Raman", "gruneisen_parameter": 2.7, "slope_cm-1_per_GPa": 2.1, "kinetic_energy_and_motion": "Sr 81%, O 19%"}, {"frequency_cm-1": 199, "symmetry": "Ag", "allowed_in": "Raman", "gruneisen_parameter": 1.39, "slope_cm-1_per_GPa": 2.4, "kinetic_energy_and_motion": "O 81%, Sr 19%; turns BiO₆ groups"}, {"frequency_cm-1": 260, "symmetry": "Ag", "allowed_in": "Raman", "gruneisen_parameter": 1.3, "slope_cm-1_per_GPa": 2.9, "kinetic_energy_and_motion": "O 97%; turns BiO₆ groups"}, {"frequency_cm-1": 313, "symmetry": "Ag", "allowed_in": "Raman", "gruneisen_parameter": 1.55, "slope_cm-1_per_GPa": 4.2, "kinetic_energy_and_motion": "O 98%; bends BiO₆ groups"}, {"frequency_cm-1": 353, "symmetry": "Ag", "allowed_in": "Raman", "gruneisen_parameter": 1.09, "slope_cm-1_per_GPa": 3.3, "kinetic_energy_and_motion": "O 100%; bends BiO₆ groups"}, {"frequency_cm-1": 359, "symmetry": "Ag", "allowed_in": "Raman", "gruneisen_parameter": 1.16, "slope_cm-1_per_GPa": 3.5, "kinetic_energy_and_motion": "O 100%; bends BiO₆ groups"}, {"frequency_cm-1": 457, "symmetry": "Ag", "allowed_in": "Raman", "gruneisen_parameter": 1.75, "slope_cm-1_per_GPa": 6.8, "kinetic_energy_and_motion": "O 100%; stretches Bi–O antisymmetrically"}, {"frequency_cm-1": 469, "symmetry": "Ag", "allowed_in": "Raman", "gruneisen_parameter": 1.65, "slope_cm-1_per_GPa": 6.6, "kinetic_energy_and_motion": "O 100%; stretches Bi–O antisymmetrically"}, {"frequency_cm-1": 624, "symmetry": "Ag", "allowed_in": "Raman", "gruneisen_parameter": 1.22, "slope_cm-1_per_GPa": 6.5, "kinetic_energy_and_motion": "O 100%; stretches Bi–O symmetrically"}], "other_modes_as_cm-1_and_gruneisen_parameter": [[72, 2.2], [84, 0.9], [93, 1.3], [100, 0.3], [105, 1.1], [106, 3.0], [110, 1.4], [111, 1.9], [119, 2.1], [122, 2.0], [133, 2.1], [139, 2.0], [142, 2.6], [144, 1.5], [153, 1.4], [157, 1.4], [164, 0.9], [172, 1.14], [174, 0.71], [178, 2.0], [192, 1.68], [198, 1.67], [203, 1.37], [224, 0.53]], "bulk_modulus_GPa": 117, "percent_change_of_axes_for_1_percent_of_volume": {"a": 0.34, "b": 0.28, "c": 0.35}}, "structure": {"cell": {"a": 5.987, "b": 6.183, "c": 10.443, "beta": 124.69}, "sites": [["Sr", "4e", 0.2626, 0.0492, 0.7485], ["La", "2a", 0, 0, 0], ["Bi", "2d", 0.5, 0, 0.5], ["O", "4e", 0.1605, 0.0466, 0.2674], ["O", "4e", 0.2679, 0.6881, 0.0521], ["O", "4e", 0.3796, 0.2183, 0.062]], "relaxed_in": "r²SCAN", "starting_structure": "a calculated one from the Materials Project"}, "ground_state": {"method": "r²SCAN", "program": "dft", "energy_above_hull_meV_per_atom": 0, "magnetic_order": "none"}, "notes_on_the_results": {"notes": ["23 more frequencies, from 225 to 623 cm⁻¹, aren't listed.", "A separate calculation of its harmonic spectrum, by frozen waves, found no imaginary mode at its own wavevectors.", "The remaining notes are on the crystal's structure and ground state.", "Learned potentials relaxed some other structures of this formula and put them higher, and DFT didn't calculate them, so one may still be lower."]}, "run_times": {"this_property": ["r²SCAN relaxation in a fixed cell, 7 runs (20 atoms, 120 k-points): from 48 s (5 steps) to 91 s (3 steps) on 16 vCPUs (Intel Xeon), summing to 7.5 min.", "r²SCAN DFPT Γ-point phonons with their ground state, 3 runs (20 atoms, 60 k-points): 8.0 to 9.6 min each on 16 vCPUs (AMD EPYC), summing to 26 min.", "Together these used 8.9 vCPU-hours."]}}